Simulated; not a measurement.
{"formula": "C7H3NO4Pb", "space_group": "P2_1/c", "property": "surface energy and band edges", "of": {"face": "(1 0 -1)", "termination": "H (out of OH2), with O (out of CO) at 0.47 Å, CH at 1.07 Å, C at 1.22 Å, O at 1.51 Å, half a plane of Pb2C4 at 1.76 Å, O at 2.64 Å, C (out of CO) at 3.02 Å, C at 3.19 Å, OH (out of OH2) at 3.57 Å and N at 3.77 Å beneath it as cut"}, "method": {"name": "r²SCAN+rVV10 on a slab, with HSE06 for the band edges that are marked so", "program": "dft", "known_error": "In our tests on ten faces, ionisation energies were on average 0.4 eV off in HSE06 and 0.8 in r²SCAN, and up to 1.1 and 1.7 too low (MgO), and seven faces' affinities 0.3 and 0.4 eV off on average, and up to 0.9 and 1.2; the surface energy is untested."}, "notes": ["Layers, chains or molecules can stay where the learned potential left them, with forces under the limit, so the outer atoms' moves are unsure.", "The cut isn't flat, but goes round some atoms.", "The cut breaks 2.5 Pb–N (2.64 Å) and 2.5 Pb–O (2.59 Å) bonds per nm², for the two new faces together.", "The slab is bare and stoichiometric. A learned potential (PET-OMat) chose its cut and starting positions, from which r²SCAN+rVV10 relaxed it, with its middle held. A reconstruction may have been missed.", "The remaining notes are on the crystal's structure and ground state.", "The gap in r²SCAN+rVV10 is typically 20 to 30% too narrow, by our tests."], "values": {"surface_energy_J_per_m2": 0.29, "ionisation_energy_eV": 6.21, "electron_affinity_eV": 3.12, "ionisation_energy_hse06_eV": 6.81, "electron_affinity_hse06_eV": 2.72, "gap_at_face_eV": 3.09, "tensile_surface_stress_averaged_over_directions_N_per_m": 0.1, "outer_atoms_move_out_from_slab_middle_A": {"H": -0.03}}, "structure": {"cell": {"a": 11.535, "b": 4.436, "c": 14.106, "beta": 89.76}, "sites": [["Pb", "4e", 0.1066, 0.0257, 0.3588], ["C", "4e", 0.1123, 0.1556, 0.1237], ["C", "4e", 0.2223, 0.5241, 0.6326], ["C", "4e", 0.2716, 0.0666, 0.9603], ["C", "4e", 0.2986, 0.5583, 0.5565], ["C", "4e", 0.3398, 0.6975, 0.2312], ["C", "4e", 0.4002, 0.7204, 0.571], ["C", "4e", 0.4213, 0.6563, 0.1595], ["O", "4e", 0.0349, 0.1086, 0.1869], ["O", "4e", 0.1015, 0.1579, 0.5582], ["O", "4e", 0.1923, 0.5665, 0.4136], ["O", "4e", 0.3254, 0.21, 0.4303], ["N", "4e", 0.2426, 0.6451, 0.718], ["H", "4e", 0.3518, 0.6008, 0.301], ["H", "4e", 0.462, 0.7479, 0.014], ["H", "4e", 0.5002, 0.5316, 0.1727]], "relaxed_in": "r²SCAN+rVV10", "starting_structure": "a measured one from the Crystallography Open Database", "slab": {"atoms": 192, "thickness_A": 26.7, "surface_cell": {"a": 4.44, "b": 18.26, "gamma": 90.0}}}, "ground_state": {"method": "r²SCAN+rVV10", "program": "dft", "energy_above_hull_meV_per_atom": 205, "magnetic_order": "none"}, "notes_on_the_results": {"notes": ["The values leave out spin–orbit coupling, which takes the crystal's gap from 3.09 to 3.07 eV, and can move both band edges."]}, "run_times": {"this_property": ["The learned potential PET-OMat, first guess at the structure, which DFT may not use (64 atoms): 20 s on 4 vCPUs (Intel Xeon).", "The learned potential PET-OMat, screening and relaxations of candidate slabs, 5 runs: from 9 s (at most 128 atoms) to 15 min (at most 200 atoms, 6 faces) on 16 vCPUs (AMD EPYC), summing to 41 min.", "r²SCAN+rVV10 relaxation in a fixed cell, 6 runs (cell with vacuum): from 85 s (128 atoms, 4 k-points, 11 steps) to 2.9 min (320 atoms, 4 k-points, 8 steps) on 16 vCPUs, summing to 12 min.", "r²SCAN+rVV10 single point, 12 runs: from 13 s (64 atoms, 30 k-points) to 3.1 min (192 atoms, 4 k-points, cell with vacuum) on 16 vCPUs, summing to 11 min.", "r²SCAN+rVV10 single point with band energies, 5 runs: from 5 s (64 atoms, 10 k-points, bands at 1 k-point) to 6.8 min (192 atoms, 10 k-points, bands at 21 k-points, cell with vacuum) on 16 vCPUs, summing to 15 min.", "HSE06 single point with band energies (64 atoms, 10 k-points, bands at 2 k-points): 27 s on 32 vCPUs (Intel Xeon).", "HSE06 single point, 3 runs (cell with vacuum): from 70 s (128 atoms, 3 k-points) to 2.9 min (192 atoms, 2 k-points) on 16 vCPUs (AMD EPYC), summing to 6.0 min.", "Together these used 23 vCPU-hours.", "These runs were for 3 cuts of its faces together."]}}